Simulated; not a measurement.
{"formula": "CoGa2S4", "space_group": "I-4", "property": "electric field gradients and quadrupole couplings", "method": {"name": "r²SCAN", "program": "dft", "known_error": "In our tests on 74 crystals, none a known magnet or with a U, 83 quadrupole couplings lay typically 10% from the measured ones, but small ones can be far off, and in four salts with nearly degenerate d orbitals Fe's Mössbauer splittings were mostly 1.6 to 3 times too large."}, "notes": ["The gradients are for atoms at rest. Vzz is the tensor's principal value of largest size. A coupling is the size of eQVzz/h, for the isotope's tabulated quadrupole moment Q (Stone, IAEA, INDC(NDS)-0833, 2021). A site's number counts its element's sites in the structure's order.", "The gradients are those of the magnetic state, whose order, uneven filling of the orbitals or slight distortion can give a site a gradient or an asymmetry that the structure's symmetry forbids. Where it makes a site's atoms differ, the largest is given. An NQR line leaves out the hyperfine field of that order, which would split it.", "The remaining notes are on the crystal's structure and ground state.", "r²SCAN can choose the wrong magnetic order, or give one to a crystal that really has none."], "caution": "The crystal's structure or ground state is in some doubt; see the notes after the results.", "values": {"sites": {"Co": {"Vzz_1e21_V_per_m2": 1.39, "asymmetry": 0.01, "isotope": "59Co", "quadrupole_coupling_size_MHz": 14.1, "highest_NQR_line_MHz": 3.02}, "Ga1": {"Vzz_1e21_V_per_m2": 0.21, "asymmetry": 0.06, "Vzz_axis": "along c", "isotope": "69Ga", "quadrupole_coupling_size_MHz": 0.855, "highest_NQR_line_MHz": 0.428}, "Ga2": {"Vzz_1e21_V_per_m2": -0.58, "asymmetry": 0.02, "Vzz_axis": "along c", "isotope": "69Ga", "quadrupole_coupling_size_MHz": 2.38, "highest_NQR_line_MHz": 1.19}, "S": {"Vzz_1e21_V_per_m2": -9.79, "asymmetry": 0.58, "isotope": "33S", "quadrupole_coupling_size_MHz": 16.4, "highest_NQR_line_MHz": 8.66}}}, "structure": {"cell": {"a": 5.275, "c": 10.403}, "sites": [["Co", "2a", 0, 0, 0], ["Ga", "2b", 0, 0, 0.5], ["Ga", "2c", 0, 0.5, 0.25], ["S", "8g", 0.2452, 0.2546, 0.872]], "relaxed_in": "r²SCAN", "starting_structure": "a calculated one from the Materials Project"}, "ground_state": {"method": "r²SCAN", "program": "dft", "energy_above_hull_meV_per_atom": 0, "magnetic_order": "antiferromagnetic"}, "notes_on_the_results": {"notes": ["By Löwdin's projections, Ga1's p orbital along the axis of Vzz holds 0.55 electrons, and the two across it 0.57 each on average; Ga2's p orbital along the axis of Vzz holds 0.58 electrons, and the two across it 0.56 each on average. These counts move charge from anions to cations, so they compare only between sites with like neighbours, and to about 0.03 electron. So small an imbalance says little about the gradient.", "The remaining notes are on the crystal's structure and ground state.", "Without a U, the gap in r²SCAN of a compound with moments on an open d shell can be several times too narrow."]}, "run_times": {"this_property": ["r²SCAN single point with electric field gradients (14 atoms, 128 k-points, spin-polarised): 32 s on 16 vCPUs (Intel Xeon).", "r²SCAN single point (14 atoms, 128 k-points, spin-polarised): 30 s on 16 vCPUs (AMD EPYC).", "Together these used 17 vCPU-minutes."]}}